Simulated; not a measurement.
{"formula": "C16H15NO8", "space_group": "P-1", "property": "Bader charges", "method": {"name": "r²SCAN+rVV10, with Bader's analysis of the density", "program": "our DFT code", "known_error": "In our tests on over 100 crystals, our DFT code's and VASP's mean charges of an element differed by 0.01 e in the median, and by about 0.3 e at most, in perchlorates, where our DFT code's match a calculation with all the electrons."}, "notes": ["Sites are numbered by element in the order of the structure's list, and are given only where an element's atoms differ by 0.05 e or more.", "A Bader charge is not an oxidation state: in a salt it's usually smaller, and in an alloy it also counts how the atoms share the space.", "Our own script averages the atoms' charges, and gives any maximum of the density on a bond between two like atoms of a non-metal or metalloid to those atoms.", "The remaining notes are on the crystal's structure and ground state.", "In a crystal of molecules, the gap in r²SCAN+rVV10 was typically 35 to 45% narrower than by G₀W₀ in our tests."], "values": {"mean_charges_e": {"C": 0.42, "H": 0.28, "O": -1.23, "N": -1.21}, "charges_of_unlike_sites_e": {"C1": -0.01, "C2": 0.51, "C3": -0.01, "C4": 1.69, "C5": 1.65, "C6": -0.01, "C7": 0.46, "C8": 0.0, "C9": -0.01, "C10": 0.46, "C11": 1.66, "C12": -0.01, "C13": -0.01, "C14": -0.01, "C15": 0.0, "C16": 0.4, "H1": 0.63, "H2": 0.09, "H3": 0.66, "H4": 0.65, "H5": 0.12, "H6": 0.13, "H7": 0.45, "H8": 0.12, "H9": 0.07, "H10": 0.09, "H11": 0.47, "H12": 0.04, "H13": 0.12, "H14": 0.62, "H15": 0.02, "O1": -1.26, "O2": -1.25, "O3": -1.19, "O4": -1.17, "O5": -1.23, "O6": -1.23, "O7": -1.25, "O8": -1.23}, "mean_basin_volumes_Å3": {"C": 8.9, "H": 4.4, "O": 15.9, "N": 14.1}}, "structure": {"cell": {"a": 4.933, "b": 11.026, "c": 13.124, "alpha": 88.75, "beta": 83.2, "gamma": 80.17}, "sites": [["C", "2i", 0.0218, 0.3128, 0.4564], ["C", "2i", 0.063, 0.3482, 0.6332], ["C", "2i", 0.0819, 0.6263, 0.4516], ["C", "2i", 0.1159, 0.6656, 0.6385], ["C", "2i", 0.177, 0.2442, 0.0093], ["C", "2i", 0.1898, 0.7577, 0.1837], ["C", "2i", 0.2175, 0.6332, 0.2075], ["C", "2i", 0.2641, 0.2269, 0.4508], ["C", "2i", 0.3057, 0.2629, 0.6288], ["C", "2i", 0.3467, 0.932, 0.8082], ["C", "2i", 0.3372, 0.89, 0.4762], ["C", "2i", 0.3707, 0.4096, 0.9116], ["C", "2i", 0.3843, 0.799, 0.1123], ["C", "2i", 0.3931, 0.2844, 0.9345], ["C", "2i", 0.4048, 0.2014, 0.5364], ["C", "2i", 0.4347, 0.5478, 0.1588], ["H", "2i", 0.0371, 0.863, 0.7642], ["H", "2i", 0.0206, 0.823, 0.2213], ["H", "2i", 0.037, 0.9755, 0.4108], ["H", "2i", 0.0813, 0.1038, 0.0848], ["H", "2i", 0.1979, 0.4746, 0.9475], ["H", "2i", 0.2711, 0.5592, 0.4457], ["H", "2i", 0.2846, 0.389, 0.1963], ["H", "2i", 0.3439, 0.1799, 0.3793], ["H", "2i", 0.371, 0.9749, 0.8795], ["H", "2i", 0.361, 0.8956, 0.0928], ["H", "2i", 0.3839, 0.6305, 0.8576], ["H", "2i", 0.4287, 0.9837, 0.743], ["H", "2i", 0.416, 0.2452, 0.6958], ["H", "2i", 0.427, 0.5846, 0.7027], ["H", "2i", 0.4629, 0.838, 0.8059], ["O", "2i", 0.0122, 0.7184, 0.719], ["O", "2i", 0.0104, 0.6837, 0.944], ["O", "2i", 0.0353, 0.5845, 0.2783], ["O", "2i", 0.0569, 0.9322, 0.8064], ["O", "2i", 0.2062, 0.1231, 0.0217], ["O", "2i", 0.217, 0.9164, 0.393], ["O", "2i", 0.2461, 0.936, 0.5611], ["O", "2i", 0.35, 0.5882, 0.6306], ["N", "2i", 0.4653, 0.4231, 0.1895]], "relaxed_in": "r²SCAN+rVV10", "starting_structure": "a measured one from the Crystallography Open Database"}, "ground_state": {"method": "r²SCAN+rVV10", "program": "our DFT code", "energy_above_hull_meV_per_atom": 192, "magnetic_order": "none"}, "run_times": {"this_property": ["Our DFT code, r²SCAN+rVV10 single point with Bader charges (80 atoms, 64 k-points): 59 s on 16 vCPUs (Intel Xeon)."]}}